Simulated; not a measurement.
{"series": "Interstitials at the 90° Shockley partial (Ga core; double period) in GaSb", "what_changes": "the defect", "about": "These values are gathered from the members' own records, and the series may have further members that aren't given here. A pair of members is compared in the methods that have both. The methods disagree on it if two put it in opposite orders, each by more than any stated margin, and it's otherwise too close to tell if one is within that margin. Signs are counted likewise. A percentage is null where the mean size is within the margin. Agreement between methods doesn't show that they're right.", "quantities": [{"quantity": "the binding energy at the best place found, with the Fermi level at mid-gap unless a note says otherwise, in eV (positive for attraction)", "methods_and_checks": ["Plane-wave PAW DFT, on periodic arrays of dislocations 1 to 4 nm apart. r²SCAN relaxed the structures, and the other methods are single points. This kind of calculation missed its small check against measurements. In Si, r²SCAN binds neutral O 44% and neutral B 90% more strongly than measured, and neutral Au 53% more weakly, though measurements average over sites. A weaker check of sites, mostly against images of nitride alloys, passed with 9 of 10: in eight cases in GaN, AlN and diamond (four from one experiment) r²SCAN puts the solute on the observed side of the core, as its size alone would, and in GaN it picks the dislocation that gathers more Al, but not the one that gathers more Mg. Binding energies in other hosts, and the charge levels, are unchecked."], "members": [{"member": "H", "note": "Its charge is +1 at the core and +1 in the perfect crystal. Its record lists doubts.", "r²SCAN": 1.28, "HSE06": 1.31, "dielectric-dependent r²SCAN hybrid": 1.32}, {"member": "Li", "note": "Its charge is +1 at the core and +1 in the perfect crystal. Its record lists doubts."}, {"member": "Be", "note": "Its record lists doubts.", "r²SCAN": 0.61, "HSE06": 0.61, "dielectric-dependent r²SCAN hybrid": 0.61}, {"member": "O", "note": "Its record lists doubts.", "r²SCAN": 1.06, "HSE06": 1.08, "dielectric-dependent r²SCAN hybrid": 1.09}, {"member": "F", "note": "Its charge is +1 at the core and −1 in the perfect crystal. Its record lists doubts.", "r²SCAN": 1.22, "HSE06": 1.35, "dielectric-dependent r²SCAN hybrid": 1.29}, {"member": "Ni", "note": "Its charge is +1 at the core and 0 in the perfect crystal. Its record lists doubts.", "r²SCAN": 0.7, "HSE06": 0.76, "dielectric-dependent r²SCAN hybrid": 0.72}, {"member": "Cu", "note": "Its charge is +1 at the core and +1 in the perfect crystal. Its record lists doubts.", "r²SCAN": 0.74, "HSE06": 0.73, "dielectric-dependent r²SCAN hybrid": 0.74}, {"member": "Zn", "note": "Its record lists doubts.", "r²SCAN": 0.72, "HSE06": 0.79, "dielectric-dependent r²SCAN hybrid": 0.74}]}]}